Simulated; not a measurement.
{"material": "amorphous LaAlO₃", "defect": "interstitial Ti", "method": "These results are calculated by density functional theory, in the hybrid HSE06 unless a key names another functional. The film is modelled by 6 periodic cells, with no surface, which were chosen from 8 for a low energy and a wide gap. First the learned potential PET-MAD-S 1.6 quenched them from the melt at about 60 K/ps, with springs to keep hot anions from pairing. r²SCAN then aged each by keeping whichever of over 100 local disturbances lowered it, and r²SCAN+rVV10 relaxed it to zero stress. Plain r²SCAN then relaxed its atoms once more. Each site is a random hollow of a cell. The film only relaxes about the defect, and isn't melted or annealed with it, so an impurity that was there during growth may be bonded otherwise. The search can move the defect by a bond or more, and to another place at each charge. Our plane-wave PAW DFT code relaxed each charge at fixed volume and spin, first in r²SCAN (500 eV) from distorted starts and from the neighbouring charges' structures, and then in HSE06 (450 eV) from the best of those, at the k-point (¼, ¼, ¼), with Γ too for the band edges. Spin–orbit coupling and zero-point motion are left out. Charged cells have Kumagai and Oba's correction, and vertical levels that of Gake et al., both in our own code, with the film's dielectric constants from perturbation theory in r²SCAN, at Γ in one to three of its cells.", "known_error": "In our tests, mostly on vacancies, H and main-group guests in oxides and nitrides, a site's thermodynamic level in HSE06 moved by 0.05 eV in VASP at the same structures (root mean square), by 0.2 in a cell four times as large, and by 0.2 with 60% more starts, which moved a mean of six sites by 0.1. Most hardly moved, and a few by 1 eV or more. Those starts moved HSE06's vertical levels by 0.4 eV, and formation energies in both HSE06 and r²SCAN by 0.2, apart from two sites in Si₃N₄. Where we compared them, HSE06's gaps of such cells lay from about 1.5 eV under measured ones (SiO₂ and AlN) to about 1 over (Nb₂O₅), so whether a level near an edge is in a real film's gap isn't settled.", "check_against_measurements": "In HSE06, eleven vertical levels in amorphous oxides were 0.9 eV from measured absorption, photoemission and detrapping energies (root mean square), which misses our bar of 0.6, though an absorption also has the attraction that these leave out. The error in a change was 1.2 eV, against 2.1 for predicting none. HSE06's thermodynamic levels in two silicate glasses failed against redox potentials in melts: under 80% of pairs were in order, and changes were worse than predicting none. A melt compensates each charge and these cells don't, and the errors follow the defect's charge, by about 1 eV for each unit.", "definitions": "A level is the Fermi level at which two relaxed charges are equal in energy, whatever barrier lies between them. A vertical level keeps the atoms of its first charge, and has no attraction between electron and hole. Each method's edges are its own highest filled and lowest empty levels of the same cell with nothing added. They can be tail states, and they and the film's own traps can lie on the miscoordinated atoms that a fast quench leaves. U is the level at which a charge gains an electron less that at which it loses one. It is given only at sites where every carrier is on or beside the defect, and the spin on the Ti changes in both steps with no bond between anions made or broken, so its mean needn't be the difference of the mean levels. A carrier counts as spread if under about half of it lies in a sphere of 15 atoms' volume. So small a cell can't hold a shallow, hydrogen-like state. A state with no unpaired electron is spin-restricted. Each method has its own state of each charge, which is the lowest that it found, except that one with a spread carrier has to be 0.7 eV lower to count, and one with a carrier trapped elsewhere 0.5 eV. Charges that weren't tried can be lower, as the film itself can trap further carriers. A bond is any contact within 0.45 Å of the covalent radii's sum that no third atom bridges at over 80°. Formation energies have the Fermi level at the method's own valence edge, and exchange atoms with ω-Ti. They leave out what the glass itself gained, where undoing the defect shows a gain. If the Ti held all the change, its formal valence would be the charge. An atom's spin or share is that in its Voronoi cell.", "charges_tried": ["+4", "+3", "+2", "+1", "0"], "site": "6 of 6", "place_angstrom": [2.62, 3.41, 0.79], "the_host_cells_atoms_by_number_of_bonds_in_r2scan": {"Al": {"4": 16, "5": 5}, "La": {"6": 9, "7": 7, "8": 5}, "O": {"3": 21, "4": 41, "5": 1}}, "structure_before_relaxing_made_from_the_r2scan_host": {"lattice_angstrom": [[11.279, -0.109, -0.594], [-0.114, 11.239, 0.121], [-0.589, 0.108, 11.997]], "positions_angstrom": {"Al1": [9.94, 8.57, 10.46], "Al2": [1.31, 3.86, 5.98], "Al3": [10.45, 3.43, 3.3], "Al4": [5.85, 9.24, 1.19], "Al5": [0.14, 8.69, 5.21], "Al6": [9.59, 3.07, 6.33], "Al7": [3.1, 6.09, 8.29], "Al8": [7.46, 5.96, 12.18], "Al9": [9.51, 1.26, 1.74], "Al10": [6.97, 2.63, 9.95], "Al11": [7.73, 1.95, 4.01], "Al12": [1.02, 6.56, 10.64], "Al13": [4.09, 8.03, -1.28], "Al14": [3.2, 5.83, 5.51], "Al15": [5.57, 4.39, 4.13], "Al16": [6.9, 6.48, 2.33], "Al17": [8.65, 10.23, 0.07], "Al18": [3.39, 0.26, 1.31], "Al19": [0.38, 6.06, 7.49], "Al20": [2.9, 1.43, 7.67], "Al21": [5.07, 5.32, 10.15], "La22": [3.29, 6.24, 1.86], "La23": [3.0, 9.24, 7.44], "La24": [2.47, 3.36, 10.62], "La25": [6.49, 8.39, 9.4], "La26": [5.67, 3.47, 7.23], "La27": [9.36, 8.52, 7.25], "La28": [5.06, 0.09, 10.19], "La29": [9.08, 5.77, 5.07], "La30": [-0.38, 6.76, 2.0], "La31": [3.41, 9.26, 3.7], "La32": [6.19, -0.03, 6.46], "La33": [8.96, 0.56, 8.91], "La34": [5.91, 2.95, 1.12], "La35": [8.55, 9.72, 3.63], "La36": [10.47, 3.39, 11.4], "La37": [0.28, 0.66, 5.88], "La38": [0.44, 10.24, 2.09], "La39": [1.14, 11.13, 10.22], "La40": [2.35, 2.95, 2.93], "La41": [5.87, 7.34, 5.69], "La42": [8.49, 5.42, 9.06], "O43": [10.05, 6.24, 7.57], "O44": [7.8, 10.11, 7.71], "O45": [4.28, 4.52, 11.52], "O46": [10.02, 9.05, 0.05], "O47": [1.57, 4.68, 1.62], "O48": [5.45, 8.87, -0.49], "O49": [0.56, 2.77, 4.67], "O50": [4.42, 1.54, 6.82], "O51": [6.34, 4.17, 9.41], "O52": [10.55, 2.68, 1.72], "O53": [10.29, 0.15, 2.89], "O54": [5.69, 7.78, 2.22], "O55": [6.78, 5.72, 3.92], "O56": [6.08, 1.93, 11.24], "O57": [4.24, 6.98, 9.54], "O58": [7.68, 0.33, 4.65], "O59": [6.68, 1.51, 8.58], "O60": [2.32, 4.55, 4.65], "O61": [10.34, 9.75, 5.46], "O62": [2.46, 0.36, 2.83], "O63": [4.8, 9.48, 5.58], "O64": [2.11, 10.65, 0.44], "O65": [2.74, 9.44, 9.84], "O66": [7.03, 6.85, 7.61], "O67": [8.15, 7.94, 5.11], "O68": [3.2, 1.43, 9.42], "O69": [1.76, 11.21, 7.68], "O70": [3.74, 1.91, 0.81], "O71": [6.9, 5.05, 1.28], "O72": [7.93, 1.84, 2.27], "O73": [5.0, 10.03, 8.38], "O74": [-0.17, 7.5, 11.46], "O75": [1.76, 8.05, 2.31], "O76": [3.71, 7.02, 6.89], "O77": [9.73, 0.44, 0.22], "O78": [6.35, 2.88, 4.53], "O79": [10.95, 4.28, 6.1], "O80": [9.6, 5.23, -0.3], "O81": [10.29, 5.15, 3.21], "O82": [9.19, 2.9, 4.52], "O83": [7.48, 9.91, 1.35], "O84": [4.47, 4.18, 2.79], "O85": [6.51, 6.32, 10.75], "O86": [10.36, 9.87, 9.31], "O87": [1.48, 6.78, 8.87], "O88": [7.29, 10.44, 10.52], "O89": [0.49, 1.96, 10.84], "O90": [10.61, 8.47, 3.05], "O91": [1.66, 9.57, 5.23], "O92": [8.7, 2.83, 9.94], "O93": [10.01, 1.5, 6.92], "O94": [2.48, 7.03, 11.57], "O95": [4.65, 10.42, 1.75], "O96": [8.7, 7.77, 9.56], "O97": [3.88, 4.6, 8.82], "O98": [0.07, 7.25, 6.17], "O99": [4.83, 4.97, 5.63], "O100": [0.63, 4.86, 10.64], "O101": [8.22, 4.0, 6.88], "O102": [8.39, 7.03, 1.53], "O103": [3.68, 6.97, 4.21], "O104": [1.99, 5.31, 6.94], "O105": [1.78, 2.51, 6.96], "Ti106": [2.62, 3.41, 0.79]}}, "gap_in_hse06_ev": 5.2, "gap_in_r2scan_ev": 4.15, "levels": [{"charges": "+4/+3", "above_valence_edge_in_hse06_ev": 2.78, "below_conduction_edge_in_hse06_ev": 2.42, "above_valence_edge_in_r2scan_ev": 2.21}, {"charges": "+3/+2", "above_valence_edge_in_hse06_ev": 3.8, "below_conduction_edge_in_hse06_ev": 1.4, "above_valence_edge_in_r2scan_ev": 3.03}, {"charges": "+2/+1", "above_valence_edge_in_hse06_ev": 4.16, "below_conduction_edge_in_hse06_ev": 1.05, "above_valence_edge_in_r2scan_ev": 3.39}, {"charges": "+1/0", "above_valence_edge_in_hse06_ev": 4.8, "below_conduction_edge_in_hse06_ev": 0.4, "above_valence_edge_in_r2scan_ev": 3.94}], "vertical_levels": [{"from_charge": "+4", "to_charge": "+3", "above_valence_edge_in_hse06_ev": 4.2, "below_conduction_edge_in_hse06_ev": 1.0}, {"from_charge": "+3", "to_charge": "+4", "above_valence_edge_in_hse06_ev": 1.38, "below_conduction_edge_in_hse06_ev": 3.82}, {"from_charge": "+2", "to_charge": "+3", "above_valence_edge_in_hse06_ev": 2.28, "below_conduction_edge_in_hse06_ev": 2.92}, {"from_charge": "+1", "to_charge": "+2", "above_valence_edge_in_hse06_ev": 2.9, "below_conduction_edge_in_hse06_ev": 2.3}, {"from_charge": "0", "to_charge": "+1", "above_valence_edge_in_hse06_ev": 3.76, "below_conduction_edge_in_hse06_ev": 1.44}], "u_by_charge_in_hse06_ev": {"+3": 1.02, "+2": 0.36, "+1": 0.65}, "states_in_hse06": [{"charge": "+4", "unpaired_electrons": 0, "lowest_of_the_charges_tried_at_fermi_levels": "below 2.78 eV", "formation_energy_in_r2scan_ev": -9.97, "correction_included_in_hse06_ev": 2.43, "bonds_of_the_added_Ti": "O at 1.81, O at 1.84, O at 1.85, O at 1.95, O at 2.19 Å", "unpaired_electrons_tried_in_either_method": [0], "starts": {"HSE06": 1, "r²SCAN": 8}, "largest_force_ev_per_angstrom": 0.051, "relaxed_positions_of_atoms_that_moved_over_0.15_angstrom": {"Al12": [1.11, 6.52, 10.78], "Al16": [6.81, 6.43, 2.22], "Al20": [2.98, 1.34, 7.42], "Al21": [4.94, 5.22, 10.12], "La22": [3.26, 6.25, 2.01], "La24": [1.85, 3.58, 9.05], "La30": [-0.57, 6.92, 1.99], "La33": [8.87, 0.43, 8.89], "La34": [6.09, 2.8, 1.23], "La36": [10.33, 3.4, 11.47], "La37": [0.11, 0.69, 5.88], "La40": [2.75, 2.69, 3.34], "O45": [3.8, 4.27, 11.33], "O47": [2.04, 3.99, 1.49], "O50": [4.44, 1.51, 6.53], "O54": [5.57, 7.68, 2.04], "O58": [7.83, 0.36, 4.79], "O65": [2.6, 9.4, 9.78], "O68": [3.17, 1.56, 9.16], "O70": [3.81, 1.91, 1.02], "O71": [6.77, 4.98, 1.16], "O85": [6.37, 6.24, 10.72], "O87": [1.46, 6.51, 8.97], "O89": [1.21, 2.31, 11.07], "O93": [10.13, 1.6, 7.07], "O94": [2.51, 7.12, 11.7], "O97": [3.91, 4.66, 8.66], "O100": [0.94, 4.78, 10.98], "O102": [8.3, 6.93, 1.43], "O105": [1.9, 2.61, 6.87], "Ti106": [2.9, 3.32, 0.04]}}, {"charge": "+3", "unpaired_electrons": 1, "carriers": "on or beside the defect", "lowest_of_the_charges_tried_at_fermi_levels": "above 2.78 eV and below 3.80 eV", "formation_energy_in_r2scan_ev": -7.75, "correction_included_in_hse06_ev": 1.47, "bonds_of_the_added_Ti": "O at 1.90, O at 1.96, O at 2.00, O at 2.03, O at 2.24 Å", "atoms_with_most_spin": [{"atom": "Ti106", "spin": 0.81}], "other_minima": [{"uncorrected_energy_over_this_in_hse06_ev": 0.23, "unpaired_electrons": 1}], "unpaired_electrons_tried_in_either_method": [1], "starts": {"HSE06": 3, "r²SCAN": 10}, "largest_force_ev_per_angstrom": 0.039, "relaxed_positions_of_atoms_that_moved_over_0.15_angstrom": {"Al20": [2.99, 1.34, 7.46], "Al21": [4.95, 5.22, 10.16], "La24": [1.73, 3.55, 9.06], "La30": [-0.53, 6.91, 1.99], "La34": [6.06, 2.83, 1.19], "La40": [2.65, 2.75, 3.18], "O45": [3.98, 4.34, 11.46], "O47": [1.97, 4.1, 1.44], "O50": [4.48, 1.51, 6.62], "O54": [5.59, 7.66, 2.05], "O58": [7.8, 0.35, 4.77], "O68": [3.16, 1.56, 9.21], "O70": [3.84, 1.85, 0.95], "O87": [1.47, 6.61, 8.93], "O89": [1.03, 2.27, 11.0], "O93": [10.16, 1.6, 7.05], "O94": [2.51, 7.13, 11.68], "O100": [0.92, 4.83, 10.89], "O105": [1.91, 2.58, 6.86], "Ti106": [2.95, 3.34, -0.09]}}, {"charge": "+2", "unpaired_electrons": 2, "carriers": "on or beside the defect", "lowest_of_the_charges_tried_at_fermi_levels": "above 3.80 eV and below 4.16 eV", "formation_energy_in_r2scan_ev": -4.72, "correction_included_in_hse06_ev": 0.8, "bonds_of_the_added_Ti": "O at 1.88, O at 2.04, O at 2.11, O at 2.13 Å", "atoms_with_most_spin": [{"atom": "Ti106", "spin": 1.53}, {"atom": "La24", "spin": 0.15, "from_the_added_atom_angstrom": 3.1, "bonds": "O at 2.32, O at 2.36, O at 2.44, O at 2.45, O at 2.64, O at 2.97, O at 3.15 Å"}], "other_minima": [{"uncorrected_energy_over_this_in_hse06_ev": 0.07, "unpaired_electrons": 2}], "unpaired_electrons_tried_in_either_method": [0, 2], "starts": {"HSE06": 2, "r²SCAN": 14}, "largest_force_ev_per_angstrom": 0.021, "relaxed_positions_of_atoms_that_moved_over_0.15_angstrom": {"Al12": [1.09, 6.5, 10.78], "Al20": [2.96, 1.31, 7.49], "La22": [3.24, 6.3, 2.05], "La24": [1.55, 3.36, 9.17], "La30": [-0.53, 6.87, 1.99], "La34": [6.06, 2.87, 1.19], "La40": [2.61, 2.84, 3.16], "O47": [1.86, 4.28, 1.56], "O50": [4.46, 1.47, 6.67], "O54": [5.62, 7.72, 2.09], "O64": [2.06, 10.88, 0.43], "O65": [2.62, 9.28, 9.76], "O68": [3.09, 1.46, 9.25], "O70": [3.78, 2.01, 1.02], "O87": [1.43, 6.5, 8.99], "O89": [0.09, 1.93, 10.26], "O100": [0.89, 4.74, 10.98], "Ti106": [3.11, 3.75, 0.03]}}, {"charge": "+1", "unpaired_electrons": 3, "carriers": "on or beside the defect", "lowest_of_the_charges_tried_at_fermi_levels": "above 4.16 eV and below 4.80 eV", "formation_energy_in_r2scan_ev": -1.33, "correction_included_in_hse06_ev": 0.3, "bonds_of_the_added_Ti": "O at 1.97, O at 2.13, O at 2.16, O at 2.26 Å", "atoms_with_most_spin": [{"atom": "Ti106", "spin": 1.92}, {"atom": "La40", "spin": 0.2, "from_the_added_atom_angstrom": 3.0, "bonds": "O at 2.40, O at 2.45, O at 2.45, O at 2.51, O at 2.58, O at 2.72 Å"}, {"atom": "La36", "spin": 0.2, "from_the_added_atom_angstrom": 3.3, "bonds": "O at 2.33, O at 2.38, O at 2.44, O at 2.53, O at 2.59, O at 2.87, O at 3.17 Å"}, {"atom": "La24", "spin": 0.14, "from_the_added_atom_angstrom": 3.1, "bonds": "O at 2.34, O at 2.37, O at 2.40, O at 2.46, O at 2.49, O at 2.62 Å"}], "other_minima": [{"uncorrected_energy_over_this_in_hse06_ev": 0.11, "unpaired_electrons": 3}], "unpaired_electrons_tried_in_either_method": [1, 3], "starts": {"HSE06": 2, "r²SCAN": 17}, "largest_force_ev_per_angstrom": 0.034, "relaxed_positions_of_atoms_that_moved_over_0.15_angstrom": {"Al2": [1.14, 3.88, 6.09], "Al6": [9.36, 2.96, 6.2], "Al11": [7.65, 1.83, 3.86], "Al12": [1.07, 6.63, 10.82], "Al14": [3.36, 5.9, 5.38], "Al18": [3.4, 0.41, 1.38], "Al19": [0.35, 6.27, 7.7], "Al20": [2.92, 1.26, 7.51], "La22": [3.43, 6.51, 1.95], "La24": [1.61, 3.31, 9.3], "La31": [3.48, 9.48, 3.79], "La36": [10.35, 3.23, 11.42], "La40": [2.38, 3.08, 3.04], "La42": [8.34, 5.41, 9.06], "O45": [4.13, 4.51, 11.55], "O47": [1.68, 4.97, 1.74], "O50": [4.4, 1.48, 6.67], "O54": [5.81, 7.88, 2.2], "O58": [7.56, 0.23, 4.54], "O60": [2.21, 4.71, 4.94], "O64": [2.09, 10.97, 0.43], "O68": [3.09, 1.42, 9.27], "O69": [1.73, 11.11, 7.56], "O70": [3.78, 2.12, 1.1], "O72": [7.91, 1.73, 2.14], "O75": [1.9, 8.3, 2.37], "O76": [3.43, 6.87, 6.86], "O77": [9.77, 0.59, 0.12], "O78": [6.28, 2.86, 4.18], "O79": [10.71, 4.1, 5.98], "O82": [9.1, 2.75, 4.39], "O84": [4.43, 4.41, 2.81], "O87": [1.44, 6.92, 9.05], "O89": [-0.02, 1.87, 10.16], "O93": [9.81, 1.4, 6.79], "O94": [2.53, 7.16, 11.65], "O100": [0.86, 4.86, 10.94], "O101": [8.01, 3.94, 6.75], "O103": [3.84, 7.1, 4.21], "O104": [1.59, 5.04, 7.52], "Ti106": [2.93, 3.88, 0.2]}}, {"charge": "0", "unpaired_electrons": 4, "carriers": "on or beside the defect", "lowest_of_the_charges_tried_at_fermi_levels": "above 4.80 eV", "formation_energy_in_r2scan_ev": 2.61, "bonds_of_the_added_Ti": "O at 2.09, O at 2.19, O at 2.29, O at 2.38, La at 3.02 Å", "atoms_with_most_spin": [{"atom": "Ti106", "spin": 2.4}, {"atom": "La40", "spin": 0.3, "from_the_added_atom_angstrom": 2.9, "bonds": "O at 2.45, O at 2.47, O at 2.47, O at 2.54, O at 2.55, O at 2.71 Å"}, {"atom": "La36", "spin": 0.28, "from_the_added_atom_angstrom": 3.2, "bonds": "O at 2.39, O at 2.39, O at 2.47, O at 2.56, O at 2.59, O at 2.98, O at 2.98 Å"}, {"atom": "La24", "spin": 0.19, "from_the_added_atom_angstrom": 3.0, "bonds": "O at 2.34, O at 2.36, O at 2.43, O at 2.50, O at 2.51, O at 2.64, Ti at 3.02 Å"}], "other_minima": [{"uncorrected_energy_over_this_in_hse06_ev": 0.09, "unpaired_electrons": 2}, {"uncorrected_energy_over_this_in_hse06_ev": 0.45, "unpaired_electrons": 0, "carriers": "some trapped elsewhere in the film"}], "unpaired_electrons_tried_in_either_method": [0, 2, 4], "starts": {"HSE06": 3, "r²SCAN": 20}, "largest_force_ev_per_angstrom": 0.022, "relaxed_positions_of_atoms_that_moved_over_0.15_angstrom": {"Al2": [1.14, 3.88, 6.11], "Al6": [9.36, 2.98, 6.21], "Al11": [7.64, 1.84, 3.9], "Al12": [1.08, 6.67, 10.78], "Al14": [3.37, 5.87, 5.36], "Al19": [0.35, 6.28, 7.71], "Al20": [2.9, 1.26, 7.52], "La22": [3.4, 6.38, 1.87], "La24": [1.63, 3.34, 9.35], "La40": [2.43, 2.98, 3.08], "O45": [4.11, 4.5, 11.52], "O47": [1.6, 4.87, 1.75], "O50": [4.4, 1.47, 6.69], "O58": [7.58, 0.22, 4.55], "O60": [2.22, 4.68, 4.96], "O62": [2.48, 0.27, 2.95], "O64": [2.1, 10.88, 0.46], "O68": [3.1, 1.41, 9.28], "O69": [1.72, 11.11, 7.55], "O70": [3.86, 1.99, 1.22], "O72": [7.86, 1.75, 2.17], "O76": [3.44, 6.88, 6.83], "O77": [9.73, 0.57, 0.14], "O78": [6.29, 2.84, 4.37], "O79": [10.72, 4.11, 6.01], "O82": [9.09, 2.78, 4.41], "O84": [4.47, 4.35, 2.84], "O87": [1.47, 7.0, 9.0], "O89": [-0.03, 1.85, 10.12], "O93": [9.8, 1.41, 6.78], "O94": [2.52, 7.21, 11.63], "O100": [0.78, 4.94, 10.82], "O101": [8.04, 3.97, 6.79], "O103": [3.85, 7.02, 4.16], "O104": [1.6, 5.06, 7.52], "Ti106": [2.87, 3.69, 0.26]}}]}